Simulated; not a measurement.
{"formula": "Sc2Pt4Si3", "space_group": "Cmce", "property": "relaxed structure and formation energy", "method": {"name": "r²SCAN", "program": "our DFT code", "known_error": "On alloys and other crystals with few anions or none in our tests, it missed measured formation enthalpies by 0.05 eV per atom and volumes by 1.5% on average. Its competing phases and elements may have used any of our builds. Put on one zero, their energies agreed within 0.13 meV per atom in nine of ten, but about one magnetic run in fifty ended in another state."}, "notes": ["A learned potential took the relaxation's first steps, and DFT finished it. No distortion of lower symmetry was looked for, except any that an order of spins or orbitals brings, so the crystal may be unstable against one.", "The values with spin–orbit coupling rest on a further run, with no atom moved. All the others leave it out. In our tests on six compounds, our DFT code and VASP differed by 0.01 eV per atom on average in the coupling's effect on the formation energy.", "The hull is built from a list of measured and predicted phases of these elements, in the same method. Most of those were relaxed by a learned potential and then loosely by DFT, which in a few left the potential's cell as it was.", "In our tests the cohesive energies of 22 transition metals missed by 0.4 eV per atom on average, and a compound carries its elements' errors in proportion.", "The states at the Fermi level are averaged over about 0.1 eV.", "A label such as Pt1 counts that element's sites, in the structure's order.", "The formation energy is relative to hcp Sc (ferromagnetic in r²SCAN, unlike the real metal; the moments lower that metal by about 40 meV per Sc atom), fcc Pt and diamond Si.", "Our list of phases has no other structure of this formula, so none was compared."], "values": {"formation_energy_eV_per_atom": -1.084, "energy_above_hull_meV_per_atom": 74, "cohesive_energy_eV_per_atom": 6.06, "band_gap_eV": 0.0, "states_at_fermi_level_per_eV_per_atom": 0.31, "unenhanced_sommerfeld_coefficient_mJ_per_K2_per_mol_of_atoms": 0.72, "density_g_per_cm3": 11.19, "volume_Å3_per_atom": 15.74, "magnetic_order": "none", "formation_energy_with_spin_orbit_eV_per_atom": -1.069, "band_gap_with_spin_orbit_eV": 0.0, "states_at_fermi_level_with_spin_orbit_per_eV_per_atom": 0.32, "dimensions_of_bonding": 3, "is_polar": false, "nearest_neighbours_Å": {"Pt–Si": 2.43, "Sc–Pt": 2.9}, "neighbours": {"Sc": "8 Pt at 2.90 to 3.32 Å, 7 Si at 2.93 to 3.47 Å and 3 Sc (1 at 3.30 and 2 at 3.44 Å)", "Pt1": "3 Si (2 at 2.43 and 1 at 2.50 Å), 4 Pt (2 at 2.72 and 2 at 2.93 Å) and 4 Sc (2 at 2.93 and 2 at 2.95 Å)", "Pt2": "5 Si (2 at 2.44, 2 at 2.53 and 1 at 2.62 Å), 4 Sc (1 at 2.90, 2 at 3.00 and 1 at 3.32 Å) and 2 Pt at 2.93 Å", "Si1": "6 Pt (4 at 2.43 and 2 at 2.62 Å) and 6 Sc (4 at 3.18 and 2 at 3.20 Å) [icosahedron]", "Si2": "5 Pt (2 at 2.44, 1 at 2.50 and 2 at 2.53 Å), 2 Si at 2.72 Å and 4 Sc (2 at 2.93 and 2 at 3.47 Å)"}, "lowest_mixture_of_other_formulas": [{"formula": "Sc5Pt9Si7", "space_group": "P-6", "share_of_atoms": 0.933, "formation_energy_eV_per_atom": -1.187, "structure_is_from": "the Materials Project"}, {"formula": "Pt2Si", "space_group": "I4/mmm", "share_of_atoms": 0.067, "formation_energy_eV_per_atom": -0.769, "structure_is_from": "the Materials Project"}], "energy_above_that_mixture_meV_per_atom": 74}, "structure": {"cell": {"a": 5.431, "b": 14.558, "c": 7.166}, "sites": [["Sc", "8f", 0, 0.1014, 0.3969], ["Pt", "8e", 0.25, 0.4368, 0.25], ["Pt", "8f", 0, 0.1797, 0.0253], ["Si", "4a", 0, 0, 0], ["Si", "8e", 0.25, 0.2649, 0.25]], "relaxed_in": "r²SCAN", "before_relaxation": {"source": "a calculated one from the Alexandria database", "space_group": "Cmce", "cell": {"a": 5.468, "b": 14.634, "c": 7.202}, "sites": [["Sc", "8f", 0, 0.1019, 0.3965], ["Pt", "8e", 0.25, 0.437, 0.25], ["Pt", "8f", 0, 0.1794, 0.0248], ["Si", "4a", 0, 0, 0], ["Si", "8e", 0.25, 0.2645, 0.25]]}}, "notes_on_the_results": {"notes": ["No lower state came from starting with parallel or opposed spins."]}, "run_times": {"relaxation_and_ground_state": ["The learned potential PET-MAD, first guess at the structure, which DFT may not use (18 atoms): 13 s on 4 vCPUs (AMD EPYC).", "Our DFT code, r²SCAN single point, 2 runs (18 atoms): 23 s (120 k-points, light settings) and 34 s (36 k-points, spin-polarised) on 4 vCPUs (Intel Xeon).", "Our DFT code, r²SCAN single point, 9 runs: from 5 s to 27 s (both of those: 18 atoms, 120 k-points, spin-polarised, light settings) on 16 vCPUs, summing to 2.6 min.", "Our DFT code, r²SCAN relaxation (18 atoms, 144 k-points, 6 steps): 43 s on 16 vCPUs (Intel Xeon).", "Our DFT code, r²SCAN single point with band energies (18 atoms, 160 k-points, bands at 152 k-points): 42 s on 16 vCPUs (Intel Xeon).", "Our DFT code, r²SCAN single point with density of states (18 atoms, 72 k-points, 576-point k-mesh for the density of states): 8 s on 16 vCPUs (AMD EPYC).", "Our DFT code, r²SCAN+SOC single point with density of states (18 atoms, 72 k-points, 576-point k-mesh for the density of states): 25 s on 16 vCPUs (AMD EPYC).", "Together these used 77 vCPU-minutes."]}}